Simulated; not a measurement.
{"formula": "Ba3SiO5", "space_group": "P-43m", "property": "elastic stiffness", "method": {"name": "r²SCAN, from the stresses under strains of about 1% with the atoms relaxed, at 0 K", "program": "dft", "known_error": "In our tests of r²SCAN on semiconductors and insulators without moments, the bulk modulus was typically 6% from the measured one (167 crystals), and the shear modulus 4%, mostly too high (57)."}, "notes": ["The constants are the independent ones, in Voigt's notation.", "The first three moduli are a polycrystal's, as Hill's means of Reuss's and Voigt's bounds, and they give the sound speeds and the Debye temperature. The hydrostatic bulk modulus is a single crystal's, in the limit of zero pressure. The minimum conductivity is Cahill's estimate of what vibrations alone would carry in the same solid fully disordered, at high temperature, and isn't the crystal's.", "An elastically stable crystal can still have unstable vibrations.", "The remaining notes are on the crystal's structure and ground state.", "The gap in r²SCAN is typically 20 to 30% too narrow, by our tests."], "structure": {"cell": {"a": 5.488}, "sites": [["Ba", "3c", 0, 0.5, 0.5], ["Si", "1a", 0, 0, 0], ["O", "1b", 0.5, 0.5, 0.5], ["O", "4e", 0.173, 0.173, 0.173]], "relaxed_in": "r²SCAN", "starting_structure": "a calculated one from the Open Quantum Materials Database"}, "values": {"bulk_modulus_GPa": 81.3, "shear_modulus_GPa": 31.2, "young_modulus_GPa": 83.0, "poisson_ratio": 0.33, "elastically_stable": true, "elastic_constants_GPa": {"C11": 113, "C12": 65.3, "C44": 37.3}, "density_g_per_cm3": 5.22, "hydrostatic_bulk_modulus_GPa": 81.3, "bulk_modulus_bounds_GPa": [81.3, 81.3], "shear_modulus_bounds_GPa": [30.5, 31.9], "universal_anisotropy_index": 0.24, "bulk_over_shear_modulus": 2.6, "young_moduli_along_x_y_z_GPa": [65.3, 65.3, 65.3], "linear_compressibilities_along_x_y_z_per_TPa": [4.1, 4.1, 4.1], "longitudinal_sound_speed_km_per_s": 4.85, "transverse_sound_speed_km_per_s": 2.44, "mean_sound_speed_km_per_s": 2.74, "debye_temperature_K": 309, "minimum_lattice_thermal_conductivity_W_per_m_K": 0.78}, "ground_state": {"method": "r²SCAN", "program": "dft", "energy_above_hull_meV_per_atom": 89, "magnetic_order": "none"}, "notes_on_the_results": {"notes": ["The remaining notes are on the crystal's structure and ground state.", "The crystal lies 89 meV per atom above another structure of this formula, a measured one (COD 2106454) in space group I4/mcm."]}, "run_times": {"this_property": ["r²SCAN relaxation in a fixed cell for the elastic constants, 3 runs (9 atoms, 108 k-points): from 7 s (1 step) to 31 s (6 steps) on 4 vCPUs (AMD EPYC), summing to 64 s."]}}